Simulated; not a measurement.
{"material": "amorphous Sb₃₃Te₃₅Se₃₂", "family": "infrared chalcogenide glasses", "design": {"base": "Se", "second": "Te", "second_percent": 35, "third": "Sb", "third_percent": 33, "fourth": null, "fourth_percent": 0}, "nominal_atomic_percent": {"Sb": 33.0, "Se": 32.0, "Te": 35.0}, "method": "A learned potential (a NEP) cooled 6 melts of about 100 atoms (starting temperature 1200 K) at 0.7 K/ps, under 0.3 GPa, and another, PET-MAD, annealed them. r²SCAN+rVV10 then relaxed each glass's atoms and volume at 0 K. The melts were cooled under a load, which was chosen to bring six trial glasses near their measured densities. So fast a quench leaves more disorder than a real glass has, and the composition may really crystallise or unmix. The cells were relaxed in r²SCAN+rVV10 at one k-point, without spin, first by VASP and then more tightly by our DFT code, which moved a cell's atoms by up to 0.93 Å. The density, the neighbours, the spectrum and HSE06's levels are our DFT code's, of the cells as it left them. The moduli, the formation energy and any dielectric constant are VASP's, of the cells as VASP had left them. A cell counts as relaxed if no force is over 0.15 eV/Å. A learned potential proposes how the ions follow a strain or a field, and directions in which it slides are pinned. That can leave one cell's modulus a fifth too high. The moduli are Voigt's averages, an upper bound. Neighbours are counted within 0.4 Å of the sum of their covalent radii but not across four-membered rings, and their means are over the atoms. The mean bond length averages each kind of bond's median. The formation energy is from the elements' crystals and molecules, whose runs had their own cutoff and k-meshes, with no correction. The electrons' responses are plain r²SCAN's. The spectrum is our DFT code's, of independent electrons on a 2×2×2 mesh, with the empty bands raised by HSE06's shift. Tauc's line is fitted where α is 100,000 to 400,000 per cm. The index is at 1550 nm, from that spectrum alone. The index leaves out the defects' absorption, below the Tauc gap or under 0.25 eV in r²SCAN. From that cut up to the foot of the range of Tauc's fit, or to 0.2 eV above the cut if that is higher, ε₂ is capped by a curve of Tauc's form, (1 − cut/E)², which is scaled to meet the spectrum there, so that ε₂ falls to zero with no step. That shape is a choice. The index's standard error holds the cut and the cap still. A nearly gapless cell's index can be a fifth from the others'. The gap between a cell's HSE06 levels is left out where its gap at Γ in r²SCAN+rVV10 is under 0.25 eV, as such a cell may have a lower state with spin.", "check_against_measurements": {"summary": "Against measurements on chalcogenide films and glasses, this method's mean error, and its root-mean-square error in a change, were: density 3% low and 4% (32 cases, and 1 with no value); Young's modulus 14% low and 20% (32 cases); index 7% high and 11% (18 cases); dielectric constant κ 4% high and 24% (8 cases, and 2 with no value); Tauc gap 22% low and 29% (27 cases). Over amorphous materials of all sorts, they were 1% high and 2% for 50 bond lengths, and 1% high and 13% for 53 coordination numbers. Between like materials the Tauc gap did no better than predicting no change. There were too few cases to judge dielectric constant κ. No formation energy or thermal conductivity was compared. The check didn't have the cap on the spectrum, or our DFT code's relaxation, spectra and levels, so the errors with those are untested.", "properties": {"density": {"bar": "met", "least_change_taken_as_resolved": "10%"}, "Young's modulus": {"bar": "missed, with an error in a change of 20%, against a bar of 13% and 44% for predicting no change", "least_change_taken_as_resolved": "22%"}, "refractive index": {"bar": "missed, with an error in a change of 11%, against a bar of 3.5% and 22% for predicting no change", "least_change_taken_as_resolved": "13%"}, "mean bond length": {"bar": "missed, with an error in a change of 2.7% among films, against a bar of 2% and 22% for predicting no change", "least_change_taken_as_resolved": "4%"}, "mean coordination number": {"bar": "missed, with an error in a change of 13% (15% among films), against a bar of 10% and 69% for predicting no change", "least_change_taken_as_resolved": "17%"}}, "failed": {"Tauc gap, between like materials": "an error in a change of 29%, against a bar of 9% and 24% for predicting no change"}}, "density_g_per_cm3": {"mean": 5.547, "standard_error": 0.022, "cells": 6}, "youngs_modulus_gpa": null, "refractive_index": {"mean": 3.95, "standard_error": 0.033, "cells": 6}, "tauc_gap_ev": {"mean": 0.939, "standard_error": 0.039, "cells": 6}, "mean_coordination": {"mean": 2.54, "standard_error": 0.038, "cells": 6}, "mean_bond_length_angstrom": {"mean": 2.757, "standard_error": 0.006, "cells": 6}, "formation_energy_ev_per_atom": {"mean": -0.08, "standard_error": 0.002, "cells": 6}, "reuss_lower_bound_on_youngs_modulus_gpa": null, "neighbours": {"Sb": {"Se": {"number": 1.949, "median_distance_angstrom": 2.652}, "Te": {"number": 1.333, "median_distance_angstrom": 2.902}}, "Se": {"Sb": {"number": 2.01, "median_distance_angstrom": 2.652}, "Te": {"number": 0.099, "median_distance_angstrom": 2.613}}, "Te": {"Sb": {"number": 1.257, "median_distance_angstrom": 2.902}, "Se": {"number": 0.09, "median_distance_angstrom": 2.613}, "Te": {"number": 0.886, "median_distance_angstrom": 2.813}}}, "spectrum": {"note": "Near and below the gap it includes the defect states that so fast a quench leaves. There one cell's transition can dominate, and so coarse a mesh can exaggerate it. Points that those lowest transitions dominate are left out.", "photon_energy_ev": [0.9, 1.4, 1.9, 2.4, 2.9, 3.4, 3.9], "epsilon_2": [3.491, 5.314, 12.128, 16.92, 18.357, 16.706, 13.764]}, "each_cells_hse06_gap_between_levels_at_gamma_ev": null, "hse06_shift_of_the_spectrum_ev": 0.291, "each_cells_refractive_index": [3.873, 3.98, 4.085, 3.968, 3.876, 3.917], "notes_on_the_results": {"why_null": "Values of each_cells_hse06_gap_between_levels_at_gamma_ev, youngs_modulus_gpa and reuss_lower_bound_on_youngs_modulus_gpa that aren't known to be sound are left out.", "remarks": ["Cell 1 gave no response to a field. As VASP had left it, its gap in r²SCAN is under 0.25 eV, which is too narrow for a finite field.", "Cell 2 gave no response to a field. The electrons didn't reach self-consistency.", "Cell 3 gave no response to a field. As VASP had left it, its gap in r²SCAN is under 0.25 eV, which is too narrow for a finite field.", "Cell 4 gave no response to a field. As VASP had left it, its gap in r²SCAN is under 0.25 eV, which is too narrow for a finite field.", "HSE06's highest filled and lowest empty levels at Γ may be a defect's.", "HSE06's shift is how much further apart it puts the six levels on each side of the gap, on average, than r²SCAN does.", "Tauc's line is fitted to the cells' mean r²SCAN spectrum of independent electrons, raised by HSE06's shift, where α is 100,000 to 400,000 cm⁻¹.", "The cells that have a spectrum have a mean density of 5.547 g/cm³.", "The index depends on the place and the shape of its cut. With a linear ramp from 0.2 eV below the cut to 0.2 eV above it, in place of the cap, it would be 4.103."]}, "run_times": ["melt and quench on a learned NEP in LAMMPS, and an anneal on PET-MAD-S 1.6, 6 runs (97 to 103 atoms): 778 to 1,033 s each on 4 vCPUs (AMD EPYC).", "r²SCAN+rVV10 relaxation in our DFT code, 6 runs (97 to 103 atoms): 106 to 757 s each on 8 vCPUs (AMD EPYC, Intel Xeon).", "r²SCAN optical spectrum and HSE06 levels in our DFT code, 6 runs (97 to 103 atoms): 128 to 286 s each on 16 vCPUs (AMD EPYC, Intel Xeon)."]}